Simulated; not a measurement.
{"formula": "C7H8KNO3", "space_group": "P2_1/c", "property": "point defect", "of": {"defect": "H vacancy", "site_is_one_of": [["H", "4e", 0.1402, 0.5588, 0.2926], ["H", "4e", 0.1864, 0.1143, 0.8899], ["H", "4e", 0.2075, 0.1305, 0.554], ["H", "4e", 0.2541, 0.7442, 0.5598], ["H", "4e", 0.312, 0.2307, 0.6152], ["H", "4e", 0.418, 0.699, 0.5161], ["H", "4e", 0.4385, 0.1935, 0.4519], ["H", "4e", 0.4881, 0.5231, 0.2807]]}, "method": {"name": "r²SCAN+rVV10 supercell at one k-point, searched from several starting structures in PBEsol, corrected for its size, and set against HSE06's band edges", "program": "VASP 6.6.1, with our DFT code for the band edges and the permittivity, and pydefect 0.10.1 for the correction"}, "notes": ["The remaining notes are on the crystal's structure and ground state.", "The gap in r²SCAN+rVV10 is typically 20 to 30% too narrow, by our tests."], "caution": "Some of these results are doubtful; see the notes after them.", "values": {"stable_charges": null, "transition_levels": null, "formation_energy_with_fermi_level_at_valence_band_top_eV": null, "formation_energy_with_fermi_level_in_mid_gap_eV": null}, "structure": {"cell": {"a": 14.582, "b": 7.457, "c": 7.298, "beta": 96.78}, "sites": [["K", "4e", 0.0197, 0.2449, 0.0711], ["C", "4e", 0.1516, 0.5852, 0.7824], ["C", "4e", 0.2523, 0.5511, 0.7727], ["C", "4e", 0.2957, 0.6479, 0.6437], ["C", "4e", 0.3046, 0.075, 0.3857], ["C", "4e", 0.3877, 0.6225, 0.62], ["C", "4e", 0.3984, 0.0981, 0.3632], ["C", "4e", 0.4393, 0.4984, 0.7323], ["O", "4e", 0.1053, 0.0276, 0.3618], ["O", "4e", 0.1173, 0.7265, 0.7062], ["O", "4e", 0.1285, 0.0643, 0.8316], ["N", "4e", 0.2665, 0.1799, 0.513], ["H", "4e", 0.1402, 0.5588, 0.2926], ["H", "4e", 0.1864, 0.1143, 0.8899], ["H", "4e", 0.2075, 0.1305, 0.554], ["H", "4e", 0.2541, 0.7442, 0.5598], ["H", "4e", 0.312, 0.2307, 0.6152], ["H", "4e", 0.418, 0.699, 0.5161], ["H", "4e", 0.4385, 0.1935, 0.4519], ["H", "4e", 0.4881, 0.5231, 0.2807]], "relaxed_in": "r²SCAN+rVV10", "starting_structure": "a measured one from the Crystallography Open Database"}, "ground_state": {"method": "r²SCAN+rVV10", "program": "our DFT code", "energy_above_hull_meV_per_atom": 109, "magnetic_order": "none"}, "notes_on_the_results": {"notes": ["Charges from +3 to −1 were calculated, in a supercell of 160 atoms whose images lie 10.4 Å apart. There, at one mean-value k-point, away from Γ, VASP relaxed eleven defect structures with PBEsol, and then, with r²SCAN+rVV10, the best at each charge that the defect held. A relaxation stops, often at its first step in the second functional, once it is predicted to gain under 4 meV more in the first or 8 meV in the second, and that gain is counted. One that runs out of steps may have up to 50 meV left. The size correction (after Kumagai and Oba) uses a static permittivity of 3.8 to 5.1 by axis. Of the eight sites that H has, only three were calculated.", "The band edges are HSE06's, by our DFT code, 4.2 eV apart. Aligned by the mean electrostatic potential, HSE06's valence-band top lies 0.39 eV below r²SCAN+rVV10's, and its conduction-band bottom 0.38 eV above r²SCAN+rVV10's, whose gap is 3.42 eV with the supercell's settings. Unless it is said below, a deep level stays put while those edges move, so its depth changes by that edge's shift.", "The defect's levels aren't settled, since at a charge of +2 a run didn't finish or didn't settle.", "The study goes on without counting those runs of the defect, so none of the numbers below is settled. That leaves no calculated state at a charge of +2, though one there may be stable. It may lie far lower, so any formation energy below may be far too high, and any charge beyond those that were calculated is a guess. As the Fermi level rises through the gap, the defect's charge goes from 0 to −1. (0/−1) lies 2.63 eV above the valence-band top and 1.56 eV below the conduction-band bottom: its hole traps itself on a single N (one with 1 C, 1 H and 1 K neighbours). That comes from the closed shell's own orbital, counted from the band edge, which avoids the self-interaction that spreads such a carrier. This level moves with that edge, so HSE06's shift is no part of its depth.", "At a charge of −1, its nearest N (at first 1.01 Å away) moves by under 0.05 Å on average. At a charge of 0 the defect has the trapped hole. 47% of its orbital is on one N, with 42% in all on three C nearby. The N's bond to H, of 1.02 Å, hardly changes, its bond to C, of 1.34 Å, hardly changes, and its bond to K, of 3.15 Å, lengthens by 0.31 Å.", "Formation energy, not settled: 1.13 eV with the Fermi level in mid-gap (1.13 eV at the valence-band top and −0.43 eV at the conduction-band bottom), with a chemical potential, counted from the element at 0 K, of −0.32 eV for H, in equilibrium with elemental C, solid CH₄ from the Materials Project and solid NH₃ from the Materials Project. By these energies the crystal can't form from H₂, N₂ and O₂ at 1000 K and 1 bar (−0.71 eV for H, −1.03 eV for N and −1.10 eV for O), so, of the growths that its competing phases allow, the one that needs the least of those gases is taken, whether or not it is the best. Where the energy is below zero, the defect would form until it had moved the Fermi level. These energies put the crystal 109 meV per atom above its competing phases of other formulas, so it is taken as level with them, which narrows the chemical potentials' range or fixes them.", "At a charge of 0 the defect can capture an electron from the conduction-band bottom, which frees 1.56 eV. Its luminescence isn't settled, since its levels aren't, so these numbers are only for information. The atoms then move, by 2.1 amu^½ Å in mass-weighted distance, and give 0.50 eV to phonons, so the emission peaks at 1.06 eV. Of that relaxation, 0.24 eV is the correction for the cell's size, mostly for the ions' polarisation beyond it. The motion and its forces are only those within the cell. By the forces that set off that motion, the phonons' mean energy is 129 meV, and so the Huang–Rhys factor is 3.9. That makes the band 0.60 eV wide at half its height in the cold, and 0.60 eV at 300 K. The two states' parabolas cross 0.55 eV up, which is the classical barrier to capture without light. Any error in HSE06's gap passes into these energies.", "At a charge of +2 at least one starting structure didn't settle, or rearranged the whole cell, and is left out. It didn't settle on every site, so a lower one may have been missed."], "on_the_method": {"known_error": "This sort of defect wasn't checked systematically, but donors' levels deeper than 0.1 eV were 0.4 eV from measured ones on average, and anion vacancies' 0.6 eV; formation energies were 0.5 eV off for Schottky and Frenkel pairs, nearly all in halides, and a like calculation of neutral oxygen vacancies was 0.8 eV off."}}, "run_times": {"this_property": ["Our DFT code, r²SCAN single point, 2 runs (80 atoms): 9 s (18 k-points) and 17 s (48 k-points) on 16 vCPUs (AMD EPYC).", "Our DFT code, r²SCAN single point with band energies, 3 runs (80 atoms): from 10 s (24 k-points, bands at 4 k-points) to 41 s (18 k-points, bands at 60 k-points) on 16 vCPUs (AMD EPYC), summing to 75 s.", "Our DFT code, HSE06 single point with band energies (80 atoms, 8 k-points, bands at 2 k-points): 3.8 min on 32 vCPUs (Intel Xeon).", "Our DFT code, r²SCAN DFPT Γ-point phonons, permittivity and Born charges with their ground state (80 atoms, 18 k-points, further k-points of its own for the field's response): 3.6 min on 16 vCPUs (AMD EPYC).", "pydefect, finite-size charge corrections, 28 runs: 2 to 4 s each on 4 vCPUs, summing to 88 s.", "Its runs, timed or not, include those on the perfect crystal, and any on an element, but not those behind its hull of competing phases."]}}